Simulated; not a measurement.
{"formula": "Sr16Ti12O39", "space_group": "P1", "property": "magnetic moments under pressure", "method": {"name": "r²SCAN+U (U = 1.4 eV on Ti), from cells of slightly less and more volume with the shape and atoms relaxed, at 0 K", "program": "dft", "known_error": "In our tests of r²SCAN on three strongly magnetic metals, the net moment's fall with pressure was within 12% of the measured one in two of them, but three times too small in YFe₂, and in 29 crystals whose d ln m/d ln V was 1 or more, another meta-GGA found no magnetic order in half, and typically differed by a factor of two in the rest."}, "notes": ["The remaining notes are on the crystal's structure and ground state.", "r²SCAN+U can choose the wrong magnetic order, or give one to a crystal that really has none.", "A U can give moments to a compound with one d electron that really has none, as it does the metal SrVO₃, and VO₂, whose ions really pair."], "caution": "The crystal's structure or ground state is in some doubt; see the notes after the results.", "structure": {"cell": {"a": 7.85, "b": 8.761, "c": 14.344, "alpha": 79.44, "beta": 82.14, "gamma": 63.38}, "sites": [["Sr", "1a", 0, 0, 0], ["Sr", "1a", 0.031, 0.072, 0.7228], ["Sr", "1a", 0.0595, 0.1417, 0.4569], ["Sr", "1a", 0.1962, 0.4457, 0.266], ["Sr", "1a", 0.2253, 0.5146, 1.0001], ["Sr", "1a", 0.2636, 0.5809, 0.7229], ["Sr", "1a", 0.3023, 0.6422, 0.4576], ["Sr", "1a", 0.4515, 0.9355, 0.2658], ["Sr", "1a", 0.4827, -0.0001, 1.0001], ["Sr", "1a", 0.5179, 0.0717, 0.7233], ["Sr", "1a", 0.5518, 0.1405, 0.461], ["Sr", "1a", 0.7076, 0.4459, 0.2644], ["Sr", "1a", 0.7427, 0.5148, 0.9999], ["Sr", "1a", 0.7763, 0.5815, 0.7229], ["Sr", "1a", 0.807, 0.6463, 0.4575], ["Sr", "1a", 0.9622, 0.9365, 0.2656], ["Ti", "1a", 0.0952, 0.222, 0.141], ["Ti", "1a", 0.1296, 0.2913, 0.8641], ["Ti", "1a", 0.1639, 0.362, 0.5825], ["Ti", "1a", 0.345, 0.7216, 0.1413], ["Ti", "1a", 0.381, 0.7891, 0.8626], ["Ti", "1a", 0.416, 0.8586, 0.5808], ["Ti", "1a", 0.5926, 0.2179, 0.1572], ["Ti", "1a", 0.6314, 0.295, 0.8487], ["Ti", "1a", 0.6665, 0.364, 0.5737], ["Ti", "1a", 0.8449, 0.7226, 0.1413], ["Ti", "1a", 0.8786, 0.7941, 0.8626], ["Ti", "1a", 0.9143, 0.8649, 0.5807], ["O", "1a", 0.0045, 0.5439, 0.8596], ["O", "1a", 0.0383, 0.6118, 0.5878], ["O", "1a", 0.0786, 0.1868, 0.2808], ["O", "1a", 0.0951, 0.7224, 0.1402], ["O", "1a", 0.1117, 0.2573, 0.0003], ["O", "1a", 0.1299, 0.7918, 0.8617], ["O", "1a", 0.1484, 0.3258, 0.7253], ["O", "1a", 0.1645, 0.8605, 0.5856], ["O", "1a", 0.1797, 0.3971, 0.4437], ["O", "1a", 0.2232, 0.9652, 0.142], ["O", "1a", 0.2559, 0.0409, 0.8597], ["O", "1a", 0.2897, 0.1089, 0.5874], ["O", "1a", 0.3326, 0.6764, 0.2809], ["O", "1a", 0.3576, 0.2244, 0.1313], ["O", "1a", 0.3588, 0.7637, 0.001], ["O", "1a", 0.3846, 0.2893, 0.8718], ["O", "1a", 0.4044, 0.8126, 0.7248], ["O", "1a", 0.4154, 0.3613, 0.5832], ["O", "1a", 0.4298, 0.8984, 0.4427], ["O", "1a", 0.4747, 0.4675, 0.131], ["O", "1a", 0.5077, 0.5287, 0.877], ["O", "1a", 0.5408, 0.6101, 0.5815], ["O", "1a", 0.576, 0.1855, 0.2859], ["O", "1a", 0.5952, 0.7223, 0.1401], ["O", "1a", 0.6298, 0.7918, 0.8622], ["O", "1a", 0.6459, 0.3263, 0.7226], ["O", "1a", 0.6645, 0.8613, 0.5845], ["O", "1a", 0.6846, 0.398, 0.4398], ["O", "1a", 0.7178, 0.9817, 0.1307], ["O", "1a", 0.7484, 0.0473, 0.8772], ["O", "1a", 0.7894, 0.1137, 0.581], ["O", "1a", 0.8223, 0.6984, 0.2808], ["O", "1a", 0.8346, 0.2244, 0.132], ["O", "1a", 0.8663, 0.7501, 0.001], ["O", "1a", 0.8729, 0.2896, 0.8707], ["O", "1a", 0.8895, 0.84, 0.7248], ["O", "1a", 0.9137, 0.3613, 0.5851], ["O", "1a", 0.9357, 0.8932, 0.4427], ["O", "1a", 0.9669, 0.4784, 0.1422]], "relaxed_in": "r²SCAN+U (U = 1.4 eV on Ti)", "starting_structure": "a guess, made by putting other elements into another crystal's structure, and relaxing or resizing it with learned potentials"}, "values": {"log_moment_slope_with_log_volume": null, "hydrostatic_bulk_modulus_GPa": 147}, "ground_state": {"method": "r²SCAN+U", "program": "dft", "energy_above_hull_meV_per_atom": 5, "magnetic_order": "ferrimagnetic"}, "notes_on_the_results": {"notes": ["With 2% less and more volume (steps of 0.02 in ln V), and the shape and atoms relaxed, in the same magnetic order, the pressure changes by +3.04 and −2.86 GPa, which is a bulk modulus of 147 GPa. Each 1% of volume changes a by 0.32%, b by 0.34% and c by 0.33%, and the angles too.", "The moments are too weak for a slope, at 0.029 μB per atom. From the squeezed cell to the stretched one, the integral of the spin density's size is 0.028, 0.029 and 0.029 μB per atom.", "The remaining notes are on the crystal's structure and ground state.", "The lowest calculated mixture of competing phases rests on the fitted energy of Ti, with which that metal's compounds are usually off by 0.1 eV for each of its atoms, and seldom by over 0.3. Alloys and other metal-rich compounds of Ti are left out in r²SCAN+U, and one of them might lower the mixture.", "Against the structure on which the magnetic orders were first compared, the lowest one's relaxation shifts atoms by up to 0.05 Å.", "The ground state's Fermi level lies about 0.6 eV above a gap of about 2.3 eV, with 4 electrons between them for every 134 atoms.", "The crystal comes out as a metal with its U, which suits insulators: a U favours moments, and an order of charges or orbitals that would open a gap can be missed."]}, "run_times": {"this_property": ["r²SCAN+U relaxation in a fixed cell, 13 runs (134 atoms, 60 k-points, spin-polarised): from 45 min (5 steps) to 4.1 h (26 steps) on 32 vCPUs (Intel Xeon), summing to 23 h."]}}